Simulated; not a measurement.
{"formula": "C6H4Cl2CuN2", "space_group": "P2_1/c", "property": "refractive index and optical absorption", "method": {"name": "r²SCAN+rVV10 by independent particles, moved to HSE06's gap, without excitons, local fields, phonons or spin–orbit coupling", "program": "dft", "known_error": "We have no test on magnets, and in our tests on 54 other crystals with direct gaps over 1.2 eV, it missed the refractive index measured below the gap by 3% on average."}, "notes": ["The onsets share the error of HSE06's gap. In our tests on 44 magnetic insulators of 3d metals, HSE06 missed the measured gap, mostly an edge of absorption, by 0.7 eV on average, and was usually too wide.", "The remaining notes are on the crystal's structure and ground state.", "r²SCAN binds monovalent Cu in halides too weakly against divalent Cu and the metal, by 0.3 to 0.5 eV for each Cu atom in our tests against measurement. So it makes the real CuCl, CuBr and CuI unstable, and halides with less Cu too stable.", "Without a U, the gap in r²SCAN+rVV10 of a compound with moments on an open d shell can be several times too narrow.", "r²SCAN+rVV10 can choose the wrong magnetic order, or give one to a crystal that really has none."], "caution": "Some of these results are doubtful; see the notes after them.", "values": {"refractive_index_at_long_wavelengths": 1.77, "electronic_permittivity": 3.14, "refractive_index_at_589_nm": 1.81, "refractive_index_at_589_nm_by_polarisation": {"at 7° from a": 1.64, "along b": 1.88, "nearly perpendicular to the ab plane": 1.91}, "birefringence_at_long_wavelengths": 0.255, "birefringence_at_589_nm": 0.272, "abbe_number": 25, "onset_of_direct_absorption_at_1_per_μm_eV": 3.35, "onset_above_band_gap_eV": 0.35, "onset_of_direct_absorption_at_10_per_μm_eV": 4.21, "direct_absorption_at_589_nm_per_μm": 0, "efficiency_of_an_ideal_solar_cell_0.5_μm_thick_by_direct_absorption_percent": 1.2}, "structure": {"cell": {"a": 3.722, "b": 26.957, "c": 8.213, "beta": 108.43}, "sites": [["Cu", "4e", 0.1896, 0.0579, 0.0422], ["C", "4e", 0.2109, 0.6927, 0.8222], ["C", "4e", 0.2858, 0.1492, 0.2377], ["C", "4e", 0.2736, 0.6105, 0.9555], ["C", "4e", 0.3539, 0.6612, 0.968], ["C", "4e", 0.4212, 0.181, 0.376], ["C", "4e", 0.4268, 0.5814, 0.0993], ["N", "4e", 0.1001, 0.7185, 0.7046], ["N", "4e", 0.3588, 0.1004, 0.2505], ["H", "4e", 0.1149, 0.1627, 0.1131], ["H", "4e", 0.0982, 0.5942, 0.837], ["H", "4e", 0.3519, 0.22, 0.3622], ["H", "4e", 0.3775, 0.5418, 0.0959], ["Cl", "4e", 0.0482, 0.0018, 0.8166], ["Cl", "4e", 0.4614, 0.6045, 0.581]], "relaxed_in": "r²SCAN+rVV10", "starting_structure": "a measured one from the Crystallography Open Database"}, "ground_state": {"method": "r²SCAN+rVV10", "program": "dft", "energy_above_hull_meV_per_atom": 283, "magnetic_order": "ferromagnetic", "kind_of_order_is_decided_in_this_method": false}, "notes_on_the_results": {"notes": ["Every transition is moved up by 2.00 eV, which makes the least direct gap 3.22 eV, as in HSE06. The band gap in HSE06 is 3.00 eV, and without a phonon or the flip of a spin nothing is absorbed between the two.", "The transition across r²SCAN+rVV10's least direct gap, at Γ, is weak: its Kane energy 2|p|²/m is 0.01 eV, as a mean over polarisations. Several states lie at each end, and the Kane energy is summed over those at one end. The first transition at that point whose mean Kane energy is 1 eV or more lies 2.10 eV higher.", "Some polarisation reaches 1 per μm at 3.22 eV, and each has done so by 3.91 eV. But they don't all reach it at once until 4.15 eV.", "Up to 10 eV, the mean ε₂, smoothed by 0.1 eV, has peaks of 0.69 at 4.2 eV, 1.8 at 5.4 eV, 6.5 at 6.5 eV and 3.5 at 7.7 eV.", "Sunlight (AM1.5G) offers 1.9 mA/cm² above the band gap of 3.00 eV, of which a film 500 nm thick on a mirror, with no reflection at its front, absorbs 0.5 by direct transitions. With only the radiative loss of a perfect absorber with that gap, a film's efficiency would be 1.2%. That is as uncertain as the absorption near the edge.", "The shift exceeds the gap that it corrects, so the strength of the absorption near the edge is uncertain. Where that absorption is strong, the index is uncertain too, even at long wavelengths. In a magnet one shift for all transitions is crude, and those within an ion's own shell, which colour many such crystals, are missing. Local fields would lower the index and the absorption most for light polarised perpendicular to its chains.", "The remaining notes are on the crystal's structure and ground state.", "The magnetic order is undecided, since the lowest states are too close to rank with confidence.", "The gap depends on the order: in r²SCAN+rVV10 and on the same k-points, another state, with opposed spins and no net moment, has a gap that is 0.23 eV wider."]}, "run_times": {"this_property": ["HSE06 single point with band energies (60 atoms, 15 k-points, bands at 7 k-points, spin-polarised): 82 s on 32 vCPUs (AMD EPYC).", "r²SCAN+rVV10 single point with independent-particle optics (60 atoms, 60 k-points, 15-point k-mesh for the optics, 315 bands, k·p interpolation between the k-points, spin-polarised): 2.5 min on 16 vCPUs (AMD EPYC).", "r²SCAN+rVV10 single point with independent-particle optics (60 atoms, 60 k-points, 1 k-point for the optics, 75 empty bands, spin-polarised): 2.6 min on 16 vCPUs (AMD EPYC).", "Together these used 2.1 vCPU-hours."]}}